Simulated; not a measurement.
{"formula": "Ba8Sb", "space_group": "I4/mmm", "property": "orbital make-up of the electronic states", "method": {"name": "r²SCAN, with Löwdin's projections of the states", "program": "our DFT code", "known_error": "In our tests on 61 crystals, our DFT code and VASP agreed within 0.05 eV on a centre and 1 point on a share nine times in ten, but another choice of orbitals often changes a share by 10 to 60% of itself, and typically moves a centre by 0.1 eV, or by 0.3 for an early metal's d and 0.7 for a metal's p."}, "notes": ["Our DFT code projects the states on free atoms' orbitals, made orthogonal by Löwdin's method, and our own script averages over energy, so counts and shares are approximate.", "A shell's centre is the mean energy of the middle 80% of its filled states, over all its element's atoms, and its marks are the means around their 10% and 90% points. Its count includes its share of the bonds, so a formally empty shell has one too.", "Energies are from the Fermi level, and states are counted down to −17 eV. A shell may have gaps between its marks, so its centre is a mean and needn't be a level. Weight in a distant band can pull a mark far out, and the centre too.", "Densities of states are of both spins, and are converged to about 5%, except beside narrow peaks and in dips. Those at the Fermi level are averaged over about 0.1 eV, so beside a steep edge they take in its tail.", "The rest of the states lies in shells that aren't named, such as most elements' outer s, or in no orbital, as between the atoms. Most metals' empty p shells aren't projected on, so their neighbours' counts and shares take in part of that weight.", "The empty d shell of Ba is projected on for the shares, and not for the counts.", "The d shell of Ba is wide enough to take in part of the neighbours' states, so its weight at the Fermi level can be too high.", "These states are calculated without spin–orbit coupling, which would split Ba 5p and Sb 5p."], "caution": "The crystal's structure or ground state is in some doubt; see the notes after the results.", "values": {"filled_shells": {"Ba 5p": {"electrons_per_atom": 6.0, "centre_eV": -14.75, "lower_mark_eV": -15.0, "upper_mark_eV": -14.5}, "Sb 5s": {"electrons_per_atom": 1.9, "centre_eV": -8.88, "lower_mark_eV": -9.0, "upper_mark_eV": -8.2}, "Sb 5p": {"electrons_per_atom": 4.9, "centre_eV": -2.13, "lower_mark_eV": -2.6, "upper_mark_eV": -1.2}}, "states_at_the_fermi_level_per_eV_per_atom": 0.74, "mean_states_per_eV_per_atom_in_ranges_from_the_fermi_level": {"−1.5 to 0 eV": 0.89, "−0.3 to 0 eV": 0.71, "0 to 0.3 eV": 1.09, "0 to 1.5 eV": 1.8}, "shares_at_the_fermi_level_percent": {"Ba 5d": 84, "Sb 5p": 1, "the rest": 14}, "states_at_the_fermi_level_per_eV_per_atom_of_its_element": {"Ba 5d": 0.7, "Sb 5s": 0.015, "Sb 5p": 0.085}}, "structure": {"cell": {"a": 14.534, "c": 4.861}, "sites": [["Ba", "8h", 0.3609, 0.3609, 0], ["Ba", "8i", 0.3361, 0, 0], ["Sb", "2a", 0, 0, 0]], "relaxed_in": "r²SCAN", "starting_structure": "a calculated one from the Alexandria database"}, "ground_state": {"method": "r²SCAN", "program": "our DFT code", "energy_above_hull_meV_per_atom": 93, "magnetic_order": "antiferromagnetic"}, "notes_on_the_results": {"notes": ["Within 1.5 eV of the Fermi level the density of states, per eV and atom and averaged over about 0.1 eV, is highest (2.33) at +1.15 eV. Within 1.5 eV of the Fermi level it is lowest (0.46) at the lower end of that range.", "The remaining notes are on the crystal's structure and ground state.", "Only some starts reach its moments, and DFT often gives such a metal moments that the real one lacks, so this one's may not be real.", "In its magnetic order, a distortion strains the crystal by up to 0.7% and shifts atoms by up to 0.04 Å, which is averaged out in the structure that is given."]}, "run_times": {"this_property": ["Our DFT code, r²SCAN single point with density of states, 6 runs (18 atoms, 784-point k-mesh for the density of states, spin-polarised): from 11 min to 20 min (both of those: 363 k-points) on 32 vCPUs (Intel Xeon), summing to 89 min.", "Our DFT code, r²SCAN single point with density of states, with its SCF unconverged, 2 runs (18 atoms, 363 k-points, 784-point k-mesh for the density of states, spin-polarised): 14 to 15 min each on 16 vCPUs (Intel Xeon).", "Together these used 56 vCPU-hours.", "Of these, the runs added for the analysis of the shells (methods run: r²SCAN) used 27 vCPU-hours.", "Of these, the runs added for the analysis of the Fermi level (methods run: r²SCAN) used 28 vCPU-hours.", "A calculation may also rest on runs that weren't added for it."]}}